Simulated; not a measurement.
{"formula": "Cu14AuSn", "space_group": "Amm2", "property": "orbital make-up of the electronic states", "method": {"name": "r²SCAN, with Löwdin's projections of the states", "program": "our DFT code", "known_error": "In our tests on 61 crystals, our DFT code and VASP agreed within 0.05 eV on a centre and 1 point on a share nine times in ten, but another choice of orbitals often changes a share by 10 to 60% of itself, and typically moves a centre by 0.1 eV, or by 0.3 for an early metal's d and 0.7 for a metal's p."}, "notes": ["Our DFT code projects the states on free atoms' orbitals, made orthogonal by Löwdin's method, and our own script averages over energy, so counts and shares are approximate.", "A shell's centre is the mean energy of the middle 80% of its filled states, over all its element's atoms, and its marks are the means around their 10% and 90% points. Its count includes its share of the bonds, so a formally empty shell has one too.", "Energies are from the Fermi level, and states are counted down to −12 eV, or −17 for Sn 5s and Sn 5p. A shell may have gaps between its marks, so its centre is a mean and needn't be a level. Weight in a distant band can pull a mark far out, and the centre too.", "Densities of states are of both spins, and are converged to about 5%, except beside narrow peaks and in dips. Those at the Fermi level are averaged over about 0.1 eV, so beside a steep edge they take in its tail.", "These states are calculated without spin–orbit coupling, which would split Au 5d and Sn 5p."], "caution": "Some of these results are doubtful; see the notes after them.", "structure": {"cell": {"a": 8.478, "b": 5.317, "c": 8.937}, "sites": [["Cu", "2a", 0, 0, 0], ["Cu", "2a", 0, 0, 0.4995], ["Cu", "4c", 0.24, 0, 0.1666], ["Cu", "4c", 0.2411, 0, 0.6671], ["Cu", "4d", 0, 0.2502, 0.2474], ["Cu", "4e", 0.5, 0.249, 0.0918], ["Cu", "8f", 0.2341, 0.2488, 0.9222], ["Au", "2b", 0.5, 0, 0.8424], ["Sn", "2b", 0.5, 0, 0.3422]], "relaxed_in": "r²SCAN", "starting_structure": "a calculated one from the Alexandria database"}, "values": {"filled_shells": {"Cu 3d": {"electrons_per_atom": 9.8, "centre_eV": -2.97, "lower_mark_eV": -4.4, "upper_mark_eV": -1.8}, "Au 5d": {"electrons_per_atom": 9.7, "centre_eV": -5.74, "lower_mark_eV": -7.0, "upper_mark_eV": -2.8}, "Sn 5s": {"electrons_per_atom": 1.5, "centre_eV": -8.6, "lower_mark_eV": -11.1, "upper_mark_eV": -1.8}, "Sn 5p": {"electrons_per_atom": 3.3, "centre_eV": -4.64, "lower_mark_eV": -7.8, "upper_mark_eV": -0.7}}, "states_at_the_fermi_level_per_eV_per_atom": 0.33, "mean_states_per_eV_per_atom_in_ranges_from_the_fermi_level": {"−1.5 to 0 eV": 0.37, "−0.3 to 0 eV": 0.31, "0 to 0.3 eV": 0.3, "0 to 1.5 eV": 0.26}, "shares_at_the_fermi_level_percent": {"Cu 3d": 29, "Sn 5p": 9, "Au 5d": 2, "Sn 5s": 2, "the rest": 58}, "states_at_the_fermi_level_per_eV_per_atom_of_its_element": {"Cu 3d": 0.11, "Au 5d": 0.097, "Sn 5s": 0.09, "Sn 5p": 0.5}}, "ground_state": {"method": "r²SCAN", "program": "our DFT code", "energy_above_hull_meV_per_atom": 66, "magnetic_order": "none"}, "notes_on_the_results": {"notes": ["Within 1.5 eV of the Fermi level the density of states, per eV and atom and averaged over about 0.1 eV, is highest (0.61) at the lower end of that range. Within 1.5 eV of the Fermi level it is lowest (0.24) at +1.15 eV.", "The rest of the states lies in shells that aren't named, such as most elements' outer s, or in no orbital, as between the atoms. At the Fermi level it is so large that the named shells are a poor description. Most metals' empty p shells aren't projected on, so their neighbours' counts and shares take in part of that weight."]}, "run_times": {"this_property": ["Our DFT code, r²SCAN single point with density of states (16 atoms, 320 k-points, 1,800-point k-mesh for the density of states): 5.2 min on 16 vCPUs (Intel Xeon)."]}}